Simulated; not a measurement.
{"formula": "EuAsO4", "space_group": "I4_1/amd", "property": "Bader charges", "method": {"name": "r²SCAN, with Bader's analysis of the density", "program": "our DFT code", "known_error": "In our tests on over 100 crystals, our DFT code's and VASP's mean charges of an element differed by 0.01 e in the median, and by about 0.3 e at most, in perchlorates, where our DFT code's match a calculation with all the electrons."}, "notes": ["A Bader charge is not an oxidation state: in a salt it's usually smaller, and in an alloy it also counts how the atoms share the space.", "Our own script averages the atoms' charges, and gives any maximum of the density on a bond between two like atoms of a non-metal or metalloid to those atoms.", "The remaining notes are on the crystal's structure and ground state.", "A real form can lie above another if it is made at high pressure or temperature. DFT can also misrank two forms, as r²SCAN puts rutile above anatase, and hcp Co above bcc.", "r²SCAN puts Eu's filled 4f levels too high, which narrows the gap of a compound of divalent Eu or closes it, and its volume can be 5% too small. It also binds trivalent Eu too weakly, by about 0.6 eV for each Eu atom beyond its usual error, in our test against measurement.", "Beside the open 4f shell of trivalent Ce, Eu or Yb, the gap in r²SCAN usually opens at the 4f levels, and was 4 to 8 times too narrow in our tests on five oxides.", "r²SCAN can choose the wrong magnetic order, or give one to a crystal that really has none."], "caution": "The crystal's structure or ground state is in some doubt; see the notes after the results.", "values": {"mean_charges_e": {"Eu": 2.24, "As": 2.84, "O": -1.27}, "mean_basin_volumes_Å3": {"Eu": 14.4, "As": 7.7, "O": 15.1}}, "structure": {"origin_choice": 2, "cell": {"a": 7.195, "c": 6.379}, "sites": [["Eu", "4a", 0, 0.75, 0.125], ["As", "4b", 0, 0.25, 0.375], ["O", "16h", 0, 0.0706, 0.2042]], "relaxed_in": "r²SCAN", "starting_structure": "a measured one from the Crystallography Open Database"}, "ground_state": {"method": "r²SCAN", "program": "our DFT code", "energy_above_hull_meV_per_atom": 9, "magnetic_order": "ferromagnetic", "kind_of_order_is_decided_in_this_method": false}, "notes_on_the_results": {"notes": ["The remaining notes are on the crystal's structure and ground state.", "The crystal lies 9 meV per atom above another structure of this formula, one built by analogy with a form of NdAsO₄, in space group I4_1/a.", "Its Eu has a moment of about 6 μB, which marks it as trivalent, or nearly so. The real trivalent ion has no moment in its ground state, since its orbital moment, which is left out here, cancels its spin. r²SCAN also puts its one empty majority-spin 4f level at or just above the Fermi level, which closes any real gap or makes it far too narrow.", "The magnetic order is undecided, since an order that lay near or below parallel spins in rougher runs has no final run on this structure.", "A distortion to a lower symmetry shifts atoms by up to 0.01 Å, which is averaged out in the structure that is given."]}, "run_times": {"this_property": ["Our DFT code, r²SCAN single point with Bader charges (48 atoms, 4×4×4 k-mesh, spin-polarised): 5.7 min on 16 vCPUs (AMD EPYC)."]}}